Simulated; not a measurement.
{"material": "amorphous SiO₂/largely crystalline HfO₂ with an oxide layer of Yb", "family": "dipole layers between amorphous silica and largely crystalline hafnia", "design": {"dopant": "Yb", "codopant": null, "share": 50}, "added_cations_1e14_per_cm2": {"Yb": 7.26}, "method": "Learned potentials made this structure. NEP89 quenched the two films, and PET-MAD relaxed them, and then, with every mass set to 25 u, melted the middle of the stack at 5000 K, held it at 3200 K for 4.5 ps, cooled it to 1400 K in 9 ps and then to 100 K, and relaxed it. r²SCAN in VASP at 420 eV (PAW, Γ point, dipole correction) then relaxed it for up to 12 steps, towards 0.12 eV/Å. Atoms tagged 0 stayed where the potentials put them, and those tagged 2 moved as one body. A threshold shift is the vacuum step of a blank, which is the same stack with a layer of HfO₂, less this stack's. The learned potential is poor for open 4f shells, so it melted Lu in place of Yb, and only the DFT relaxation tells the two apart. There Yb is trivalent, with its 4f electrons held in the core, so their levels are left out of the gap. Our DFT code has no PAW file of Eu, Gd or Yb with 4f in the core, so VASP calculated these cells. The undoped ones are our DFT code's.", "check_against_measurements": "This method missed its check: for six elements, differences between mean shifts were 0.32 V off, where 0.25 was allowed and predicting no change gives 0.44. That supports a large change's direction, and not its size. The other quantities are unchecked. No measured shift was compared for Yb.", "limits": "There is no silicon channel, gate metal or fixed charge, and the layer was put at the interface by hand. The potentials have no explicit long-range electrostatics. PET-MAD's energies favour large dipoles more than r²SCAN's do, so it probably exaggerates differences between layers. The slab's free faces can set its gap. The melt's height is fixed by an assumed volume for each oxide, which the added thickness mostly repeats.", "note": "This is one small glass. Its step scatters from glass to glass by 0.6 to 1.2 V, depending on the layer, so only the mean of many is a prediction. A state's shares are of its weight inside VASP's PAW spheres, and another division would give other shares.", "zero_of_the_shifts": "The blank only adds HfO₂ to HfO₂, which should shift nothing, yet its vacuum step lies 0.26 ± 0.05 V from that of the stack with no layer, for an unknown cause. So the zero of these shifts is unsure by about that much, and those from the blank were mostly more negative than the measured ones.", "threshold_shift_of_all_cells_V": {"mean": -0.272, "standard_error": 0.088, "cells": 127, "mean_from_the_stack_with_no_layer": -0.004}, "r2SCAN": {"vacuum_step_hafnia_less_silica_eV": -0.872, "slab_gap_eV": 4.06, "highest_filled_state_shares": {"Si": 0.0, "O": 0.95, "Hf": 0.05, "Yb": 0.0}, "lowest_empty_state_shares": {"Si": 0.01, "O": 0.18, "Hf": 0.75, "Yb": 0.06}, "threshold_shift_V": 0.02, "largest_force_left_eV_per_angstrom": 0.114, "dopants": {"Yb": {"effective_coordination_number": 5.55, "oxygen_bond_angstrom": 2.242, "share_of_its_oxygens_on_Si": 0.58, "share_of_its_oxygens_on_Hf": 0.48}}, "Si_O_Si_bridges": 38, "oxygens_on_one_Si": 20, "O_O_bonds": 0}, "structure_from_the_learned_potentials": {"cell_angstrom": [10.5, 10.5, 29.0], "elements": "Si O Si O O O O O O Si O O O O Si Si O Si O Si O O O O Si O Si Si O O Si O O Si Si Si O O O Si O Si O O O Si Si Si Si O O O O O O O O O O O Si Si O O Si O O Si O O O O O O O Hf Hf O O Hf O O O Hf O O Hf O Hf O O Hf O Hf O O Hf Hf O O Hf O O Hf O O O O Hf Hf Hf O O O O O Hf O Hf O O O O O O O O Hf Hf O O O Hf Hf Hf O O O O O O Hf Hf O O O Yb O O Yb Yb O Yb Yb O O O Yb O O Yb O Yb O", "tags": "00010100001101010001111001111001111101100101001000011001000111011110001111212111112121212121211111221211212122221112212222211211122122121222122211111111111111111111", "positions_angstrom": [[9.522, 5.212, 6.492], [1.116, 10.161, 7.702], [8.882, 2.516, 6.485], [1.82, 9.696, 11.805], [2.77, 6.05, 5.659], [3.438, 4.674, 12.865], [8.828, 3.955, 5.708], [6.67, 3.954, 9.058], [2.35, 8.626, 5.777], [1.227, 9.735, 6.113], [1.467, 0.334, 16.709], [6.709, 5.683, 11.724], [7.623, 1.512, 6.218], [4.588, 8.229, 10.203], [9.323, 7.994, 6.432], [3.361, 4.419, 9.231], [2.025, 3.406, 5.397], [4.542, 7.228, 8.942], [2.175, 1.933, 7.448], [2.865, 0.164, 11.137], [2.625, 1.772, 11.595], [0.799, 1.777, 9.702], [0.659, 3.135, 12.207], [5.944, 7.46, 8.124], [6.15, 8.318, 6.744], [5.376, 0.252, 15.238], [0.282, 7.922, 20.107], [9.734, 7.847, 9.573], [2.865, 0.27, 9.515], [8.635, 5.38, 7.859], [1.447, 2.0, 5.99], [8.37, 1.256, 10.707], [6.111, 2.389, 11.127], [7.496, 1.847, 12.001], [8.19, 5.833, 11.048], [1.445, 2.754, 10.857], [1.71, 0.561, 5.27], [4.267, 3.116, 9.523], [6.735, 9.748, 10.375], [3.375, 7.465, 6.228], [9.518, 6.581, 5.649], [2.669, 5.89, 13.617], [7.717, 8.217, 6.324], [4.206, 5.76, 9.592], [3.365, 7.484, 7.853], [2.111, 4.739, 6.373], [1.901, 9.812, 15.485], [8.258, 4.146, 8.835], [6.875, 0.624, 7.384], [3.033, 4.495, 7.669], [9.944, 7.774, 7.938], [1.05, 5.872, 13.381], [9.093, 6.187, 12.349], [5.924, 9.937, 6.836], [8.842, 2.826, 8.083], [9.416, 9.381, 10.104], [4.935, 7.755, 5.772], [0.576, 4.932, 6.872], [10.242, 9.147, 5.743], [0.465, 7.36, 10.458], [8.166, 10.361, 9.878], [5.8, 2.673, 9.522], [5.98, 1.523, 8.376], [8.336, 7.053, 9.99], [5.49, 9.147, 11.182], [8.812, 4.488, 10.319], [4.379, 10.286, 11.711], [1.67, 0.915, 8.6], [10.326, 1.927, 6.113], [8.086, 10.448, 8.229], [2.046, 4.085, 10.138], [5.876, 8.456, 12.591], [9.385, 3.828, 19.537], [9.598, 8.581, 19.306], [1.478, 4.601, 23.726], [9.966, 2.451, 16.355], [8.483, 6.046, 22.196], [8.33, 6.585, 17.446], [2.968, 5.839, 17.96], [4.988, 2.094, 16.014], [9.631, 1.177, 17.851], [0.791, 8.701, 15.003], [6.726, 2.21, 21.72], [10.105, 2.067, 19.632], [1.471, 2.158, 23.663], [8.363, 6.185, 20.01], [3.227, 3.454, 23.302], [7.159, 0.683, 13.028], [6.728, 3.46, 23.306], [3.253, 2.971, 16.752], [4.981, 9.852, 23.722], [2.374, 1.48, 18.021], [10.225, 7.453, 21.705], [3.157, 7.208, 19.455], [8.609, 0.77, 20.081], [0.986, 3.117, 17.898], [1.888, 4.657, 16.725], [5.375, 9.64, 17.108], [6.731, 10.18, 21.909], [8.484, 9.858, 23.72], [8.429, 10.039, 18.406], [3.231, 4.924, 21.91], [7.014, 0.329, 17.106], [9.658, 7.587, 15.799], [10.228, 10.18, 21.899], [8.958, 4.049, 16.936], [3.226, 2.203, 21.715], [4.223, 8.215, 18.173], [4.981, 0.795, 22.2], [10.231, 8.707, 23.288], [1.479, 0.792, 22.188], [10.22, 2.207, 21.709], [1.483, 1.213, 19.806], [4.934, 6.383, 20.08], [4.481, 2.654, 14.175], [8.479, 2.165, 23.672], [4.981, 6.043, 22.199], [2.941, 5.605, 15.241], [3.232, 8.706, 23.293], [6.741, 7.458, 21.714], [3.235, 7.452, 21.71], [3.233, 10.176, 21.902], [4.975, 4.604, 23.73], [6.722, 8.836, 18.661], [8.692, 5.854, 14.898], [1.48, 7.41, 23.658], [0.873, 3.478, 15.118], [6.691, 6.921, 19.189], [9.657, 5.462, 18.543], [8.491, 7.414, 23.671], [6.73, 4.931, 21.917], [9.058, 9.206, 16.682], [8.479, 0.799, 22.194], [1.48, 6.038, 22.192], [7.29, 5.076, 16.243], [4.974, 2.161, 23.676], [4.244, 0.775, 17.708], [4.986, 7.411, 23.669], [8.48, 4.609, 23.727], [10.23, 4.925, 21.906], [8.624, 8.455, 14.249], [6.736, 8.708, 23.298], [10.226, 3.454, 23.298], [1.482, 9.852, 23.713], [2.469, 0.344, 14.32], [0.806, 6.352, 19.749], [5.589, 4.152, 12.96], [6.49, 3.247, 16.209], [5.746, 8.256, 15.585], [9.841, 4.428, 13.387], [7.811, 10.41, 14.937], [6.024, 5.531, 14.602], [0.92, 7.906, 12.417], [2.394, 2.504, 13.736], [3.047, 7.44, 13.259], [0.394, 6.044, 16.886], [3.256, 8.949, 15.866], [4.335, 9.336, 13.961], [7.917, 3.239, 12.763], [1.707, 8.639, 19.94], [7.25, 7.012, 13.53], [9.2, 1.461, 14.936], [4.351, 6.797, 16.397], [5.928, 5.893, 17.551]]}, "structure_after_r2SCAN": {"cell_angstrom": [10.5, 10.5, 29.0], "elements": "Si O Si O O O O O O Si O O O O Si Si O Si O Si O O O O Si O Si Si O O Si O O Si Si Si O O O Si O Si O O O Si Si Si Si O O O O O O O O O O O Si Si O O Si O O Si O O O O O O O Hf Hf O O Hf O O O Hf O O Hf O Hf O O Hf O Hf O O Hf Hf O O Hf O O Hf O O O O Hf Hf Hf O O O O O Hf O Hf O O O O O O O O Hf Hf O O O Hf Hf Hf O O O O O O Hf Hf O O O Yb O O Yb Yb O Yb Yb O O O Yb O O Yb O Yb O", "tags": "00010100001101010001111001111001111101100101001000011001000111011110001111212111112121212121211111221211212122221112212222211211122122121222122211111111111111111111", "positions_angstrom": [[9.522, 5.212, 6.492], [1.116, 10.161, 7.702], [8.882, 2.516, 6.485], [1.877, 9.642, 11.735], [2.77, 6.05, 5.659], [3.498, 4.584, 12.698], [8.828, 3.955, 5.708], [6.67, 3.954, 9.058], [2.35, 8.626, 5.777], [1.227, 9.735, 6.113], [1.645, 0.146, 16.582], [6.761, 5.69, 11.699], [7.623, 1.512, 6.218], [4.599, 8.261, 10.165], [9.323, 7.994, 6.432], [3.365, 4.419, 9.23], [2.025, 3.406, 5.397], [4.542, 7.228, 8.942], [2.175, 1.933, 7.448], [2.913, 0.134, 11.085], [2.659, 1.735, 11.541], [0.791, 1.75, 9.695], [0.695, 3.081, 12.175], [5.944, 7.46, 8.124], [6.15, 8.318, 6.744], [5.535, 0.122, 15.058], [0.503, 7.719, 19.805], [9.761, 7.855, 9.562], [2.898, 0.268, 9.467], [8.635, 5.38, 7.859], [1.447, 2.0, 5.99], [8.439, 1.295, 10.64], [6.157, 2.368, 11.105], [7.57, 1.839, 11.948], [8.234, 5.85, 11.014], [1.469, 2.726, 10.827], [1.71, 0.561, 5.27], [4.278, 3.124, 9.534], [6.775, 9.791, 10.305], [3.375, 7.465, 6.228], [9.518, 6.581, 5.649], [2.752, 5.824, 13.437], [7.717, 8.217, 6.324], [4.203, 5.766, 9.595], [3.365, 7.484, 7.853], [2.111, 4.739, 6.373], [2.07, 9.657, 15.344], [8.258, 4.146, 8.835], [6.875, 0.624, 7.384], [3.033, 4.495, 7.669], [9.944, 7.774, 7.938], [1.125, 5.841, 13.252], [9.166, 6.179, 12.285], [5.924, 9.937, 6.836], [8.842, 2.826, 8.083], [9.463, 9.392, 10.097], [4.935, 7.755, 5.772], [0.576, 4.932, 6.872], [10.242, 9.147, 5.743], [0.496, 7.347, 10.421], [8.226, 10.381, 9.856], [5.804, 2.669, 9.514], [5.98, 1.523, 8.376], [8.352, 7.078, 9.966], [5.552, 9.164, 11.099], [8.842, 4.492, 10.3], [4.438, 10.287, 11.65], [1.67, 0.915, 8.6], [10.326, 1.927, 6.113], [8.086, 10.448, 8.229], [2.038, 4.066, 10.105], [5.986, 8.449, 12.476], [9.53, 3.632, 19.278], [9.806, 8.396, 19.03], [1.718, 4.408, 23.42], [10.138, 2.323, 16.144], [8.723, 5.853, 21.89], [8.518, 6.446, 17.249], [3.208, 5.67, 17.704], [5.146, 1.948, 15.788], [9.814, 1.023, 17.596], [0.959, 8.563, 14.837], [6.966, 2.017, 21.414], [10.319, 1.909, 19.359], [1.711, 1.964, 23.358], [8.586, 6.007, 19.759], [3.466, 3.26, 22.997], [7.288, 0.627, 12.928], [6.968, 3.267, 23.001], [3.361, 2.789, 16.418], [5.221, 9.658, 23.417], [2.583, 1.346, 17.796], [10.464, 7.26, 21.399], [3.41, 7.035, 19.18], [8.843, 0.592, 19.813], [1.166, 2.969, 17.688], [2.056, 4.533, 16.522], [5.579, 9.503, 16.906], [6.971, 9.987, 21.604], [8.724, 9.665, 23.415], [8.637, 9.884, 18.167], [3.471, 4.731, 21.605], [7.229, 0.167, 16.876], [9.82, 7.428, 15.626], [10.467, 9.986, 21.593], [9.109, 3.904, 16.708], [3.466, 2.01, 21.409], [4.469, 8.052, 17.924], [5.221, 0.602, 21.895], [10.471, 8.514, 22.983], [1.718, 0.598, 21.882], [10.459, 2.014, 21.403], [1.704, 1.052, 19.554], [5.172, 6.221, 19.812], [4.626, 2.54, 13.972], [8.719, 1.972, 23.366], [5.221, 5.849, 21.893], [3.056, 5.499, 15.042], [3.472, 8.512, 22.987], [6.981, 7.265, 21.408], [3.474, 7.258, 21.404], [3.473, 9.983, 21.596], [5.215, 4.41, 23.425], [6.933, 8.702, 18.436], [8.762, 5.762, 14.754], [1.72, 7.217, 23.352], [0.998, 3.413, 14.957], [6.926, 6.794, 18.97], [9.834, 5.272, 18.309], [8.73, 7.221, 23.365], [6.97, 4.738, 21.611], [9.253, 9.062, 16.454], [8.718, 0.606, 21.888], [1.72, 5.844, 21.886], [7.431, 4.92, 16.081], [5.214, 1.967, 23.37], [4.45, 0.656, 17.487], [5.226, 7.218, 23.363], [8.72, 4.415, 23.422], [10.469, 4.732, 21.601], [8.852, 8.34, 14.032], [6.976, 8.515, 22.993], [10.466, 3.261, 22.993], [1.722, 9.658, 23.408], [2.624, 0.234, 14.203], [1.004, 6.14, 19.46], [5.641, 4.103, 12.842], [6.632, 3.106, 16.01], [5.983, 8.139, 15.355], [9.917, 4.412, 13.276], [8.025, 10.284, 14.758], [6.061, 5.452, 14.532], [0.932, 7.894, 12.385], [2.517, 2.417, 13.665], [3.167, 7.363, 13.105], [0.562, 5.891, 16.654], [3.436, 8.795, 15.681], [4.434, 9.269, 13.8], [7.964, 3.231, 12.716], [1.932, 8.431, 19.635], [7.279, 7.007, 13.499], [9.415, 1.332, 14.716], [4.592, 6.62, 16.121], [6.128, 5.764, 17.36]]}, "run_times": ["melt and quench of 2 cells with the learned potential PET-MAD, 64 runs (164 atoms): 2,050 to 5,884 s each on 4 vCPUs (AMD EPYC, Intel Xeon).", "r²SCAN relaxation in VASP, 128 runs (164 atoms): 921 to 14,231 s each on 16 vCPUs (AMD EPYC, Intel Xeon).", "HSE06 single point in VASP, 4 runs (164 atoms): 1,206 to 1,840 s each on 16 vCPUs (AMD EPYC)."]}